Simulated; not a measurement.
{"formula": "PbCd2HfO6", "space_group": "R3", "property": "band gap", "method": {"name": "HSE06, without phonons or spin–orbit coupling, but for the values that name the coupling", "program": "dft", "known_error": "In our tests on 31 oxides and halides of Zn, Cd, Ga, In, Ge, Sn or Sb, HSE06's gap was nearly always narrower than the measured one, by 0.55 eV on average."}, "notes": ["The change that spin–orbit coupling makes to the gap is from HSE06 made self-consistent with it."], "structure": {"cell": {"a": 5.615, "c": 14.531}, "sites": [["Pb", "3a", 0, 0, 0], ["Cd", "3a", 0, 0, 0.2247], ["Cd", "3a", 0, 0, 0.7229], ["Hf", "3a", 0, 0, 0.4998], ["O", "9b", 0.0084, 0.6211, 0.7641], ["O", "9b", 0.0262, 0.395, 0.2616]], "relaxed_in": "r²SCAN", "starting_structure": "a calculated one from the Alexandria database"}, "values": {"band_gap_eV": 2.78, "gap_type": "direct", "valence_top_at": "Γ", "conduction_bottom_at": "Γ", "least_direct_gap_eV": 2.78, "band_gap_with_spin_orbit_eV": 2.79, "least_direct_gap_with_spin_orbit_eV": 2.79}, "ground_state": {"method": "r²SCAN", "program": "dft", "energy_above_hull_meV_per_atom": 39, "band_gap_eV": 1.81, "band_gap_with_spin_orbit_eV": 1.81, "magnetic_order": "none"}, "run_times": {"this_property": ["HSE06 single point (10 atoms, 4×4×4 k-mesh): 18 s on 16 vCPUs (Intel Xeon).", "HSE06 single point with band energies (10 atoms, 3×3×3 k-mesh, bands at 1 k-point): 17 s on 16 vCPUs (Intel Xeon).", "HSE06+SOC single point with band energies (10 atoms, 3×3×3 k-mesh, bands at 1 k-point): 55 s on 16 vCPUs (Intel Xeon).", "Together these used 24 vCPU-minutes."]}}